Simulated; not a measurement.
{"formula": "ScZr2NiIr2Al3", "space_group": "Amm2", "property": "plasma frequency and Fermi velocity", "method": {"name": "r²SCAN", "program": "The DFT code and BoltzTraP2 26.3.1", "known_error": "In our tests on 28 metals, its plasma frequencies missed the measured ones by 13% in the median and were mostly too high, most of all in the magnets Fe and FeSn, at 1.7 and 2.6 times the measured."}, "notes": ["BoltzTraP2 interpolated the bands from 580 irreducible k-points. The sums over the Fermi surface are at 300 K, without spin–orbit coupling. The plasma frequency is Drude's, unscreened. All electrons are taken to have one mean free path λ, which isn't calculated. Correlations that make electrons heavier are left out."], "structure": {"cell": {"a": 3.495, "b": 12.204, "c": 7.058}, "sites": [["Sc", "2a", 0, 0, 0], ["Zr", "4d", 0, 0.2038, 0.3898], ["Ni", "2a", 0, 0, 0.5876], ["Ir", "4e", 0.5, 0.1686, 0.0945], ["Al", "2b", 0.5, 0, 0.3436], ["Al", "4e", 0.5, 0.1208, 0.7174]], "relaxed_in": "r²SCAN", "starting_structure": "a calculated one from the Open Quantum Materials Database"}, "values": {"plasma_frequency_eV": 3.99, "rms_fermi_velocity_1e5_m_per_s": 4.2, "resistivity_times_mean_free_path_1e-16_ohm_m2": 14.7, "lowest_plasma_frequency_eV": 2.42, "highest_plasma_frequency_eV": 5.88, "resistivity_times_mean_free_path_along_best_axis_1e-16_ohm_m2": 7.52, "resistivity_times_mean_free_path_along_worst_axis_1e-16_ohm_m2": 31.0}, "ground_state": {"method": "r²SCAN", "program": "dft", "energy_above_hull_meV_per_atom": 39, "magnetic_order": "none"}, "notes_on_the_results": {"notes": ["The plasma frequency is 5.88 eV along a, 2.70 along b and 2.42 along c, with a root mean square of 3.99. On their own k-mesh, these sums have 0.58 states per eV and atom at the Fermi level.", "The resistivity times λ is 7.52 × 10⁻¹⁶ Ω m² along a, 25.7 along b and 31.0 along c, with a harmonic mean of 14.7."]}, "run_times": {"this_property": ["r²SCAN single point with band energies (9 atoms, 288 k-points, bands at 92 k-points): 29 s on 4 vCPUs (AMD EPYC).", "r²SCAN single point with band energies, 4 runs (9 atoms, 288 k-points): from 13 s (bands at 228 k-points) to 20 s (bands at 580 k-points) on 16 vCPUs, summing to 65 s.", "BoltzTraP2, band interpolation and Boltzmann transport, 3 runs (9 atoms, 6 bands): from 4 s (92 irreducible k-points) to 7 s (580 irreducible k-points) on 4 vCPUs (AMD EPYC), summing to 16 s.", "Together these used 20 vCPU-minutes."]}}